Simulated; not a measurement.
{"conductor": "TaC (rock salt)", "space_group": "Fm-3m (225)", "shape": "a free-standing (100) film", "atoms_in_the_bare_cut's_repeat": "Ta10C10", "nominal_thickness_nm_at_r²SCAN's_lattice": 2.23, "series": ["The (100) films of TaC (rock salt)"], "about": "The ballistic conductance counts the channels that are open along the current, with the atoms at rest. It's the most that this perfect periodic structure could pass, with ideal contacts, and isn't a resistivity: a real line conducts far less once it's longer than a mean free path, and roughness can scatter its surface's states most.", "method": "Plane-wave PAW DFT in VASP, in r²SCAN, PBEsol, RPBE and PBEsol+SOC, at 450 eV, with the datasets C and Ta_pv, about 15 Å of vacuum and no dipole correction. The structure is r²SCAN's, and in PBEsol and RPBE it's scaled evenly to that method's own bulk volume, without being relaxed again. PBEsol+SOC adds spin–orbit coupling to PBEsol's converged potential, without further self-consistency. The self-consistent run, which gives the work function, has a Gaussian smearing of 0.06 eV, and k-points that span 60 Å or more. In its fixed potential we took the bands and their slopes at 384 k-points in r²SCAN, on a mesh that is 2 times as fine near the Fermi level. Our own script then continued each level linearly across its cell of that mesh, found the chemical potential at 300 K, and averaged the number of open channels over the electrons' energies. The bulk's values are calculated likewise, along the same direction. The nominal thickness is that of a layer that holds the conductor's atoms at the bulk's mean volume for an atom. The excess energy is at 0 K, over as much of the bulk crystal as its atoms make. 1 fΩ m² is 10⁻¹⁵ Ω m², and one quantum is 77.5 µS.", "structure_found_by": "It's a flat cut through the crystal. It keeps r²SCAN's bulk lattice along its plane, in the shortest repeat. PBEsol relaxed all its atoms, both as cut and from a shaken start with no symmetry. The shaken one ended no lower, to within 7 meV, so r²SCAN then relaxed the other. Longer repeats and other packings weren't searched, so it needn't be the lowest form, and a real film might reconstruct or break up. r²SCAN's relaxation has 0.1 eV of smearing, and k-points that span 40 Å or more. With those it also tried a start with parallel moments and one with mixed signs. No moment of 0.1 μB stayed that lowers the cell by 3 meV, so the final runs start with no spin.", "tests": "Our sums gave free electrons' exact conductance within 1% in one, two and three dimensions, but they can miscount at a node or a small gap, usually upwards, unless the mesh there is very fine. Several metals' bulk conductances are within about 1% of those that a second code, our DFT code, gave by another method, and CoSi's and CuAl2's within 3%. A finer mesh moved most tested bulks' by at most about 1%. In seven films, of Cu, Ru, Mo, NiAl, MoP, CoSi and NbAs, a cutoff of 600 eV, 5 Å more vacuum, denser k-points or a finer mesh for the bands moved r²SCAN's conductance by at most 1.1%, its excess energy by 0.4% and its work function by 0.03 eV (0.7%). ", "lab_check": "The conductance hasn't been checked against measurements. The work functions missed our check, on 24 clean faces of ten elements, in films of 1.5 nm or more, against Derry, Kern and Worth's recommended values (as arXiv:1902.07811 quotes them). On average r²SCAN's were 0.28 eV (5.9%) off, PBEsol's 0.20 eV (4.2%) and RPBE's 0.41 eV (8.7%), mostly too low, where our mark was 5%. Their changes between faces were 38 to 43% off, against a mark of 35%, though about 89% had the right sign.", "results": {"r²SCAN": {"ballistic_conductance_along": {"[011]": {"in_quanta_of_2e2_over_h_per_nm_of_width": 29.1, "per_area_of_the_cross_section_per_fOhm_m2": 1.01, "the_bulk's_per_fOhm_m2": 1.07, "over_the_bulk's": 0.94, "quanta_with_the_chemical_potential_shifted_by_eV": {"-0.2": 27.2, "-0.1": 28.2, "+0.1": 29.8, "+0.2": 33.7}, "conductivity_over_the_bulk's_if_all_states_had_one_lifetime": 0.866}, "[001]": {"in_quanta_of_2e2_over_h_per_nm_of_width": 25.8, "per_area_of_the_cross_section_per_fOhm_m2": 0.895, "the_bulk's_per_fOhm_m2": 0.941, "over_the_bulk's": 0.952, "quanta_with_the_chemical_potential_shifted_by_eV": {"-0.2": 24.0, "-0.1": 24.9, "+0.1": 26.8, "+0.2": 30.7}, "conductivity_over_the_bulk's_if_all_states_had_one_lifetime": 0.866}}, "density_of_states_at_the_chemical_potential_per_eV_and_atom_of_the_conductor": 0.268, "the_bulk's_density_of_states": 0.3, "work_function_eV": 3.63, "excess_energy_eV_per_atom": 0.101, "excess_energy_per_nominal_surface_J_m2": 1.62}, "PBEsol": {"lengths_scaled_by": 0.9945, "ballistic_conductance_along": {"[011]": {"in_quanta_of_2e2_over_h_per_nm_of_width": 29.0, "per_area_of_the_cross_section_per_fOhm_m2": 1.01, "the_bulk's_per_fOhm_m2": 1.08, "over_the_bulk's": 0.934, "quanta_with_the_chemical_potential_shifted_by_eV": {"-0.2": 27.2, "-0.1": 27.9, "+0.1": 30.1, "+0.2": 34.3}, "conductivity_over_the_bulk's_if_all_states_had_one_lifetime": 0.852}, "[001]": {"in_quanta_of_2e2_over_h_per_nm_of_width": 25.9, "per_area_of_the_cross_section_per_fOhm_m2": 0.903, "the_bulk's_per_fOhm_m2": 0.951, "over_the_bulk's": 0.95, "quanta_with_the_chemical_potential_shifted_by_eV": {"-0.2": 23.9, "-0.1": 24.6, "+0.1": 27.0, "+0.2": 31.1}, "conductivity_over_the_bulk's_if_all_states_had_one_lifetime": 0.852}}, "density_of_states_at_the_chemical_potential_per_eV_and_atom_of_the_conductor": 0.283, "the_bulk's_density_of_states": 0.309, "work_function_eV": 3.79, "excess_energy_eV_per_atom": 0.111, "excess_energy_per_nominal_surface_J_m2": 1.81}, "RPBE": {"lengths_scaled_by": 1.0068, "ballistic_conductance_along": {"[011]": {"in_quanta_of_2e2_over_h_per_nm_of_width": 28.9, "per_area_of_the_cross_section_per_fOhm_m2": 0.997, "the_bulk's_per_fOhm_m2": 1.06, "over_the_bulk's": 0.942, "quanta_with_the_chemical_potential_shifted_by_eV": {"-0.2": 26.9, "-0.1": 27.8, "+0.1": 30.1, "+0.2": 34.2}, "conductivity_over_the_bulk's_if_all_states_had_one_lifetime": 0.857}, "[001]": {"in_quanta_of_2e2_over_h_per_nm_of_width": 25.8, "per_area_of_the_cross_section_per_fOhm_m2": 0.888, "the_bulk's_per_fOhm_m2": 0.929, "over_the_bulk's": 0.957, "quanta_with_the_chemical_potential_shifted_by_eV": {"-0.2": 23.6, "-0.1": 24.6, "+0.1": 26.8, "+0.2": 31.0}, "conductivity_over_the_bulk's_if_all_states_had_one_lifetime": 0.857}}, "density_of_states_at_the_chemical_potential_per_eV_and_atom_of_the_conductor": 0.292, "the_bulk's_density_of_states": 0.321, "work_function_eV": 3.53, "excess_energy_eV_per_atom": 0.084, "excess_energy_per_nominal_surface_J_m2": 1.33}, "PBEsol+SOC": {"lengths_scaled_by": 0.9945, "ballistic_conductance_along": {"[011]": {"in_quanta_of_2e2_over_h_per_nm_of_width": 28.4, "per_area_of_the_cross_section_per_fOhm_m2": 0.99, "the_bulk's_per_fOhm_m2": 1.08, "over_the_bulk's": 0.916, "quanta_with_the_chemical_potential_shifted_by_eV": {"-0.2": 26.3, "-0.1": 26.9, "+0.1": 29.4, "+0.2": 33.4}, "conductivity_over_the_bulk's_if_all_states_had_one_lifetime": 0.82}, "[001]": {"in_quanta_of_2e2_over_h_per_nm_of_width": 25.3, "per_area_of_the_cross_section_per_fOhm_m2": 0.881, "the_bulk's_per_fOhm_m2": 0.948, "over_the_bulk's": 0.929, "quanta_with_the_chemical_potential_shifted_by_eV": {"-0.2": 23.2, "-0.1": 23.8, "+0.1": 26.3, "+0.2": 30.3}, "conductivity_over_the_bulk's_if_all_states_had_one_lifetime": 0.82}}, "density_of_states_at_the_chemical_potential_per_eV_and_atom_of_the_conductor": 0.289, "the_bulk's_density_of_states": 0.312}}, "agreement_on_the_conductance_per_area": {"[011]": {"range_across_methods_as_percent_of_their_mean": 2, "it_is": "below the bulk's in every method"}, "[001]": {"range_across_methods_as_percent_of_their_mean": 3, "it_is": "below the bulk's in every method"}}, "inside_the_film": {"about": "In r²SCAN. The shares of the conductance along [011] weigh each state by its projections on the atoms' spheres, which favour d orbitals.", "layers": 10, "spacings_of_the_top_layers_in_the_bulk_and_here_A": [[2.234, 2.207], [2.234, 2.217], [2.234, 2.237]], "percent_of_the_conductance_by_layer_from_the_top": [["TaC", 9.7], ["TaC", 11.3], ["TaC", 9.8], ["TaC", 9.3], ["TaC", 9.9], ["TaC", 9.9], ["TaC", 9.3], ["TaC", 9.8], ["TaC", 11.3], ["TaC", 9.7]]}, "structure_in_r²SCAN": {"repeat_A": [[3.1587, 0.0, 0.0], [0.0, 3.1587, 0.0]], "currents'_directions": {"[011]": [1.0, 0.0, 0.0], "[001]": [0.707, 0.707, 0.0]}, "atoms_A": [["C", 0.0, 0.0, 7.446], ["Ta", 1.579, 1.579, 7.643], ["C", 1.579, 1.579, 9.703], ["Ta", 0.0, 0.0, 9.801], ["C", 0.0, 0.0, 12.002], ["Ta", 1.579, 1.579, 11.936], ["C", 1.579, 1.579, 14.196], ["Ta", 0.0, 0.0, 14.216], ["C", 0.0, 0.0, 16.418], ["Ta", 1.579, 1.579, 16.466], ["C", 1.579, 1.579, 18.682], ["Ta", 0.0, 0.0, 18.634], ["C", 0.0, 0.0, 20.904], ["Ta", 1.579, 1.579, 20.884], ["C", 1.579, 1.579, 23.098], ["Ta", 0.0, 0.0, 23.164], ["C", 0.0, 0.0, 25.397], ["Ta", 1.579, 1.579, 25.299], ["C", 1.579, 1.579, 27.654], ["Ta", 0.0, 0.0, 27.457]]}, "run_times": ["r²SCAN relaxation of a bulk crystal, in VASP, 2 runs (2 atoms): 13 to 32 s each on 16 vCPUs (AMD EPYC, Intel Xeon).", "r²SCAN bands of a bulk crystal, in VASP (2 atoms): 261 s on 16 vCPUs (Intel Xeon).", "PBEsol relaxation of a bulk crystal, in VASP, 2 runs (2 atoms): 7 to 17 s each on 16 vCPUs (AMD EPYC, Intel Xeon).", "PBEsol bands of a bulk crystal, in VASP (2 atoms): 81 s on 16 vCPUs (Intel Xeon).", "RPBE relaxation of a bulk crystal, in VASP, 2 runs (2 atoms): 14 to 15 s each on 16 vCPUs (AMD EPYC, Intel Xeon).", "RPBE bands of a bulk crystal, in VASP (2 atoms): 110 s on 16 vCPUs (Intel Xeon).", "PBEsol bands with spin–orbit coupling of a bulk crystal, in VASP (2 atoms): 362 s on 16 vCPUs (Intel Xeon).", "PBEsol relaxation of a film, in VASP, 2 runs (20 atoms): 1,110 to 2,491 s each on 16 vCPUs (AMD EPYC, Intel Xeon).", "r²SCAN relaxation of a film, in VASP (20 atoms): 1,657 s on 16 vCPUs (Intel Xeon).", "r²SCAN single point of a film, in VASP, 2 runs (20 atoms): 1,041 to 1,391 s each on 16 vCPUs (AMD EPYC, Intel Xeon).", "r²SCAN bands of a film, in VASP (20 atoms): 5,525 s on 16 vCPUs (Intel Xeon).", "r²SCAN single point of a bulk crystal, in VASP (2 atoms): 70 s on 16 vCPUs (Intel Xeon).", "PBEsol bands of a film, in VASP (20 atoms): 721 s on 16 vCPUs (Intel Xeon).", "PBEsol single point of a bulk crystal, in VASP (2 atoms): 22 s on 16 vCPUs (AMD EPYC).", "RPBE bands of a film, in VASP (20 atoms): 729 s on 16 vCPUs (Intel Xeon).", "RPBE single point of a bulk crystal, in VASP (2 atoms): 25 s on 16 vCPUs (AMD EPYC).", "PBEsol bands with spin–orbit coupling of a film, in VASP (20 atoms): 2,762 s on 16 vCPUs (Intel Xeon)."]}